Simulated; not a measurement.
{"formula": "K2Si2O5", "space_group": "Cc", "property": "relaxed structure and ground state", "method": {"name": "r²SCAN", "program": "VASP 6.6.1", "in_general": "The crystal is relaxed with density functional theory in VASP, a plane-wave PAW code, using r²SCAN, a meta-GGA functional, with spin. DFT starts from a learned potential's guess (PET-MAD or PET-OMat) where that lies near the starting structure, and from the starting structure too where the guess goes far. A few collinear magnetic orders are tried wherever a moment survives, and the relaxation keeps the starting symmetry unless such an order lowers it. All this is at 0 K, for perfectly ordered crystals, without zero-point energy, spin–orbit coupling, a Hubbard U or long-range dispersion forces. VASP gives the energies, forces and stresses, and our own optimiser moves the atoms and the cell, with the stress corrected for the finite cutoff."}, "values": {"volume_Å3_per_atom": 15.29, "density_g_per_cm3": 2.59, "formation_energy_eV_per_atom": -2.734, "cohesive_energy_eV_per_atom": 5.52, "band_gap_eV": 5.1, "least_direct_gap_eV": 5.1, "magnetic_order": "none"}, "structure": {"cell": {"a": 16.424, "b": 11.256, "c": 9.951, "beta": 116.15}, "sites": [["K", "4a", 0, 0.0145, 0], ["K", "4a", 0.021, 0.2374, 0.7631], ["K", "4a", 0.0601, 0.4769, 0.9462], ["K", "4a", 0.1579, 0.2239, 0.6025], ["K", "4a", 0.3094, 0.2326, -0.0013], ["K", "4a", 0.3623, 0.2415, 0.4097], ["Si", "4a", 0.1044, 0.2704, 0.217], ["Si", "4a", 0.1997, 0.0258, 0.3551], ["Si", "4a", 0.2199, 0.4844, 0.8037], ["Si", "4a", 0.3275, 0.0176, 0.7009], ["Si", "4a", 0.3411, 0.4826, 0.6446], ["Si", "4a", 0.4451, 0.2523, 0.8032], ["O", "4a", 0.0401, 0.2977, 0.3034], ["O", "4a", 0.0469, 0.2425, 0.0466], ["O", "4a", 0.1184, 0.0584, 0.7633], ["O", "4a", 0.16, 0.3815, 0.8195], ["O", "4a", 0.1662, 0.3902, 0.2421], ["O", "4a", 0.1789, 0.1696, 0.3217], ["O", "4a", 0.2361, 0.0139, 0.5384], ["O", "4a", 0.2548, 0.4412, 0.6777], ["O", "4a", 0.2898, 0.0062, 0.8293], ["O", "4a", 0.3084, 0.4823, 0.4618], ["O", "4a", 0.3639, 0.1558, 0.711], ["O", "4a", 0.3813, 0.3958, 0.2219], ["O", "4a", 0.3996, 0.082, 0.2255], ["O", "4a", 0.4149, 0.3718, 0.6965], ["O", "4a", 0.4627, 0.275, 0.9693]], "relaxed_in": "r²SCAN", "starting_structure": "a measured one from the Crystallography Open Database", "before_relaxation": {"space_group": "Cc", "cell": {"a": 16.322, "b": 11.243, "c": 9.919, "beta": 115.97}, "sites": [["K", "4a", 0, 0.0149, 0], ["K", "4a", 0.0161, 0.2396, 0.7638], ["K", "4a", 0.0547, 0.4792, 0.95], ["K", "4a", 0.1553, 0.2254, 0.6055], ["K", "4a", 0.3037, 0.2333, 0.0013], ["K", "4a", 0.3578, 0.2432, 0.4129], ["Si", "4a", 0.1009, 0.27, 0.2184], ["Si", "4a", 0.1951, 0.0246, 0.3571], ["Si", "4a", 0.2157, 0.486, 0.8062], ["Si", "4a", 0.3231, 0.0186, 0.7031], ["Si", "4a", 0.3374, 0.4822, 0.6475], ["Si", "4a", 0.4413, 0.2522, 0.8048], ["O", "4a", 0.0373, 0.2969, 0.3052], ["O", "4a", 0.0428, 0.2431, 0.0485], ["O", "4a", 0.1147, 0.0592, 0.7687], ["O", "4a", 0.1551, 0.384, 0.8209], ["O", "4a", 0.1637, 0.3885, 0.2445], ["O", "4a", 0.1739, 0.1672, 0.3204], ["O", "4a", 0.2318, 0.0157, 0.5409], ["O", "4a", 0.2513, 0.4411, 0.6821], ["O", "4a", 0.2847, 0.0087, 0.8315], ["O", "4a", 0.3049, 0.4824, 0.4651], ["O", "4a", 0.3608, 0.1557, 0.713], ["O", "4a", 0.3781, 0.3965, 0.2247], ["O", "4a", 0.3949, 0.0816, 0.2278], ["O", "4a", 0.411, 0.3718, 0.6987], ["O", "4a", 0.4587, 0.2742, 0.9705]]}}, "measured": ["Measured at 150 K: a = 16.322 Å, b = 11.243 Å, c = 9.919 Å and β = 115.97° (Acta Crystallographica B, 1998; COD 2003026). The relaxed volume is 0.9% larger. In the measured cell, the relaxed fractional coordinates put every atom within 0.08 Å of its measured place."], "notes_on_the_results": {"notes": ["Relaxed K₂Si₂O₅: space group Cc, 54 atoms in the primitive cell, 15.29 Å³ per atom, 2.59 g/cm³", "Neighbours: K1 has 7 O at 2.61 to 3.15 Å [4 more O at 3.69 to 3.78 Å]. K2 has 6 O at 2.57 to 2.75 Å [KO₆ octahedron, angles 83 to 102°]. K3 has 6 O at 2.67 to 3.15 Å and 1 K at 3.16 Å [2 more O at 3.54 to 3.64 Å]. K4 has 8 O at 2.71 to 3.16 Å [1 more O at 3.39 Å]. K5 has 7 O at 2.69 to 3.23 Å [2 more O at 3.46 to 3.56 Å]. K6 has 9 O at 2.67 to 3.35 Å [1 more O at 3.74 Å]. Si1, Si2, Si3, Si4, Si5 and Si6 have 4 O at 1.56 to 1.67 Å [SiO₄ tetrahedron, angles 100 to 118°]. O1, O6, O7, O8, O9 and O11 have 2 Si at 1.65 to 1.67 Å (133 to 147° apart) and 2 K at 2.83 to 3.16 Å. O2, O4, O12, O13 and O15 have 1 Si at 1.57 Å and 4 K at 2.62 to 2.88 Å. O3 has 1 Si at 1.56 Å and 3 K (1 at 2.57, 1 at 2.61 and 1 at 2.71 Å). O5 has 2 Si at 1.63 and 1.64 Å (164° apart) and 2 K at 2.85 and 3.35 Å. O10 and O14 have 2 Si at 1.65 to 1.66 Å (140 to 142° apart) and 3 K at 2.97 to 3.23 Å. The shortest Si–Si distance is 3.04 Å and K–Si 3.36 Å.", "Formation energy: −2.734 eV per atom, from bcc K (space group Im-3m), Si (space group Fd-3m) and O₂ molecules.", "Cohesive energy: 5.52 eV per atom, from free atoms. The elements' own are K 0.85, Si 4.67, O 2.81.", "Magnetism: no moments survive from a start with parallel spins.", "Band gap (r²SCAN): 5.10 eV, direct, at Γ."]}, "run_times": {"this_calculation": ["The learned potential PET-MAD, first guess at the structure, which DFT may not use (54 atoms): 21 s on 4 vCPUs (AMD EPYC).", "VASP, r²SCAN single point, 2 runs (54 atoms): 9.1 min (9 k-points, spin-polarised, light settings) and 10 min (24 k-points) on 16 vCPUs.", "The learned potential PET-OMat, finite-difference Hessian to precondition DFT's relaxation (54 atoms): 22 s on 4 vCPUs (Intel Xeon).", "VASP, r²SCAN relaxation (54 atoms, 9 k-points, 4 steps): 15 min on 16 vCPUs (AMD EPYC).", "VASP, r²SCAN single point with band energies (54 atoms, 12 k-points, bands at 63 k-points): 42 min on 16 vCPUs (Intel Xeon).", "Together these used 20 vCPU-hours."]}}